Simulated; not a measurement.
{"formula": "TaPd", "space_group": "P4/nmm", "property": "dilute substitutional solute", "of": {"solute": "Si"}, "method": {"name": "r²SCAN supercell, relaxed in a fixed cell and corrected for its strain", "program": "dft", "known_error": "In pure non-magnetic metals, plain r²SCAN missed 22 measured heats of solution by 0.13 eV on average and up to 0.5, 32 changes of volume by 0.6 Å³ and up to 3.8, with transition metals' the worst, and 18 bindings with a vacancy by 0.07 eV and up to 0.2, and all three heats at saturation were 0.3 to 0.7 eV too high; no compound was checked."}, "notes": ["One atom of Si took the place of one of Ta or Pd in a supercell of 48 atoms that repeats every 9.5 Å, and the atoms were relaxed in the fixed cell. Each of two unlike sites was calculated.", "The values leave out spin–orbit coupling."], "structure": {"origin_choice": 2, "cell": {"a": 3.287, "c": 6.068}, "sites": [["Ta", "2c", 0.25, 0.25, 0.1446], ["Pd", "2c", 0.25, 0.25, 0.6307]], "relaxed_in": "r²SCAN", "starting_structure": "a calculated one from the Materials Project"}, "values": {"replaces": "Ta", "heat_of_solution_from_its_element_eV": -0.28, "chemical_potential_of_the_replaced_atom_for_that_heat_from_its_element_eV": -0.13, "heat_of_solution_at_saturation_eV": 1.3, "change_of_volume_Å3_per_solute_atom": -5.9}, "ground_state": {"method": "r²SCAN", "program": "dft", "energy_above_hull_meV_per_atom": 0, "magnetic_order": "none"}, "notes_on_the_results": {"notes": ["Its heat of solution on Ta is −0.28 eV, counted from Si (space group Fd-3m), so dissolving it gives off heat. That is for the growth of the host that favours the solute most, with a chemical potential, counted from the element at 0 K, of −0.13 eV for Ta, in equilibrium with solid TaPd₂ from the Materials Project. The heat would be −0.18 eV on Pd, in the growth that favours each. So those differences needn't be site preferences. The Si prefers the site of Ta to that of Pd by 0.17 eV where the host is grown poorest in Ta, and the site of Ta to that of Pd by 0.02 eV where it is poorest in Pd. At saturation the heat on Ta is 1.30 eV, with chemical potentials, counted from the elements at 0 K, of −1.58 eV for Si and −0.13 eV for Ta, in equilibrium with solid TaPd₂ from the Materials Project and solid Ta₂Si from the Materials Project. The higher the heat at saturation, the less dissolves.", "With the Si on Ta, relaxing moves the nearest atoms: 6 Pd by between 0.11 Å inwards and 0.10 Å outwards; 4 Ta by 0.04 Å inwards. The Si stays on the site, and as nearest neighbours has 6 Pd at 2.58 to 3.19 Å and 4 Ta at 2.88 Å. By the cell's stress and the host's bulk modulus, each atom of Si would shrink the crystal by 5.9 Å³, or 36% of a mean atom's volume. For the fixed cell's strain, 0.02 eV has been taken off its energy there. This state has no moments, and no run started with one on the solute.", "On Pd the Si would change the volume by −1.5 Å³, and has 4 Pd at 2.67 Å and 6 Ta at 2.69 to 3.13 Å.", "No site between the atoms was calculated. Each cell was relaxed again after the Si had been pushed 0.3 Å off its place, so that no symmetry could hold it. That gained no more than 0.02 eV. A lower form may still have been missed. Zero-point motion and the entropy of vibrations are left out."]}, "run_times": {"this_property": ["Choice of a supercell: 3 s on 16 vCPUs (AMD EPYC).", "r²SCAN single point (4 atoms, 2,160 k-points): 37 s on 4 vCPUs (AMD EPYC 9R45).", "r²SCAN single point, 6 runs: from 19 s (4 atoms, 2,160 k-points) to 2.6 min (48 atoms, 180 k-points) on 16 vCPUs (AMD EPYC), summing to 7.8 min.", "r²SCAN relaxation in a fixed cell, 6 runs (48 atoms, 24 k-points): from 43 s (4 steps) to 75 s (6 steps) on 16 vCPUs (AMD EPYC), summing to 5.8 min.", "Together these used 3.7 vCPU-hours.", "Its runs, timed or not, include those on the perfect crystal, but not any shared ones behind its elements' energies and its competing phases."]}}